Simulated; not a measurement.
{"formula": "Cu2MgSnS4", "space_group": "I-42m", "property": "point defect", "of": {"defect": "Cu vacancy"}, "method": {"name": "DD-RSH-CAM supercell at one k-point, with the atoms held where r²SCAN left them after a search in PBEsol, and corrected for its size", "program": "VASP 6.6.1, with our DFT code for the band gap and the permittivities, and pydefect 0.10.1 for the correction"}, "notes": ["Charges from +1 to −1 were calculated, in a supercell of 48 atoms whose images lie 10.3 Å apart. There, at one mean-value k-point, away from Γ, VASP relaxed six defect structures with PBEsol, and then, with r²SCAN, the best at each charge that the defect held. A relaxation stops, often at its first step in the second functional, once it is predicted to gain under 4 meV more in the first or 8 meV in the second, and that gain is counted. One that runs out of steps may have up to 50 meV left. The size correction (after Kumagai and Oba) uses a static permittivity of 9.9 to 10.2 by axis.", "A shallow level's depth isn't the hybrid's own, since the model takes its mass and permittivity from the study in r²SCAN.", "The remaining notes are on the crystal's structure and ground state.", "r²SCAN puts Cu's and Ag's filled d levels too high, so such a compound's gap is typically 0.6 to 1.1 eV too narrow, and can close."], "caution": "Some of these results are doubtful; see the notes after them.", "structure": {"cell": {"a": 5.523, "c": 10.813}, "sites": [["Cu", "4d", 0, 0.5, 0.25], ["Mg", "2a", 0, 0, 0], ["Sn", "2b", 0, 0, 0.5], ["S", "8i", 0.2484, 0.2484, 0.3641]], "relaxed_in": "r²SCAN", "starting_structure": "a calculated one, made by putting other elements into a structure from the Materials Project or the Crystallography Open Database and relaxing it with the learned potential PET-OMat"}, "values": {"host_band_gap_eV": 2.07, "stable_charges": [0, -1], "transition_levels": [{"charges": "0/-1", "above_valence_band_eV": 0.11, "below_conduction_band_eV": 1.96, "kind": "shallow acceptor"}]}, "ground_state": {"method": "r²SCAN", "program": "our DFT code", "energy_above_hull_meV_per_atom": 19, "magnetic_order": "none"}, "notes_on_the_results": {"notes": ["VASP then ran DD-RSH-CAM on two of the defect's structures and on the perfect cell, with the atoms held. Those are the states that were stable in r²SCAN or might become so, and the hybrid hasn't tested any other charge. The valence-band top is the perfect cell's highest level, moved by r²SCAN's step from its k-point to the true top, and the gap of 2.1 eV is DD-RSH-CAM's by our DFT code. These values leave out spin–orbit coupling, which narrows the ground state's gap by 0.03 eV. DD-RSH-CAM's share of exact exchange falls from 100% at short range to 13% at long range, which is the inverse of the crystal's electronic permittivity, and is half way between at 0.4 Å. In our tests DD-RSH-CAM gives Cu₂O its measured gap, but makes those of CuCl, CuBr and CuI 0.5 to 0.8 eV too wide.", "As the Fermi level rises through the gap, the defect's charge goes from 0 to −1. (0/−1) is shallow: no deeper state of its hole was found, and a hydrogen-like model with a calculated band mass of 0.83 free-electron masses binds it by roughly 0.11 eV. No positive state was found to be stable in the gap.", "Counting from the valence-band top, the study from r²SCAN's energies, in HSE06's gap of 1.5 eV, has (0/−1) shallow, about 0.11 eV from the valence-band top by a hydrogen-like model.", "At a charge of −1, its 4 nearest S (at first 2.31 Å away) move by under 0.05 Å on average.", "In DD-RSH-CAM some of the charge is in a band at a charge of 0, so that state is left out.", "These further numbers aren't settled. A state at a charge of 0 isn't counted, since some of the charge is in a band. If it is counted, then by DD-RSH-CAM's own states, at 0 and −1, (0/−1) lies 0.36 eV above the valence-band top. The energy of so spread a hole depends on the cell. At its one k-point, the perfect crystal's highest filled level lies 0.09 eV below the valence-band top, and the hole gains up to 0.24 eV by exchange with itself."], "on_the_method": {"known_error": "This sort of defect wasn't checked systematically, but donors' levels deeper than 0.1 eV were 0.4 eV from measured ones on average, and anion vacancies' 0.2 eV."}}, "run_times": {"this_property": ["Our DFT code, r²SCAN DFPT permittivity and Born charges with their ground state (8 atoms, 245 k-points, 980-point k-mesh for the density and further k-points of its own for the field's response): 71 s on 16 vCPUs (AMD EPYC).", "Our DFT code, RPA@r²SCAN dielectric matrix at one q-point with its ground state (8 atoms, 4 k-points, 688 empty bands, 150 eV screening cutoff): 12 s on 16 vCPUs (AMD EPYC).", "Our DFT code, DD-RSH-CAM single point (8 atoms, 5×5×5 k-mesh): 52 s on 16 vCPUs (AMD EPYC).", "Our DFT code, DD-RSH-CAM's screened stand-in single point with band energies (8 atoms, 5×5×5 k-mesh, bands at 1 k-point): 72 s on 16 vCPUs (AMD EPYC).", "Our DFT code, HSE06 single point with band energies (8 atoms, 5×5×5 k-mesh, bands at 1 k-point): 47 s on 16 vCPUs (AMD EPYC).", "Our DFT code, r²SCAN single point with band energies (8 atoms, 147 k-points, bands at 4 k-points): 9 s on 4 vCPUs (AMD EPYC).", "Our DFT code, r²SCAN DFPT Γ-point phonons, permittivity and Born charges with their ground state (8 atoms, 245 k-points, 980-point k-mesh for the density and further k-points of its own for the field's response): 80 s on 16 vCPUs (AMD EPYC).", "pydefect, finite-size charge corrections, 6 runs: 2 s each on 4 vCPUs (Intel Xeon), summing to 12 s.", "Its runs, timed or not, include those on the perfect crystal, and the semilocal search for the defect's structures."]}}